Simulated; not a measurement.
{"title": "Selective deposition: RuO₄ [ruthenium tetroxide] on a layer of the inhibitor MeSO₃H [methanesulfonic acid] on bare Cu(111)", "layer": {"each_molecule_binds_by": "MeSO₃H → CH₃SO₃* + ½ H₂", "molecules_in_the_full_cell": 8, "molecules_per_nm2": 5.4, "note": "The layer is taken as given here, whether or not it would form and last at a process's temperature."}, "notation": "A star marks what is bound to the surface, and an inhibitor's group is written as its formula in square brackets.", "series": [{"series": "Selective deposition: RuO₄ [ruthenium tetroxide] on a layer of MeSO₃H [methanesulfonic acid] on each surface", "what_changes": "the surface"}, {"series": "Selective deposition: each precursor on a layer of MeSO₃H [methanesulfonic acid] on bare Cu(111)", "what_changes": "the precursor"}, {"series": "Selective deposition: RuO₄ [ruthenium tetroxide] on a layer of each inhibitor on bare Cu(111)", "what_changes": "the inhibitor"}], "method": {"slab": "The slab was cut from the bulk crystal, with 4 atomic layers. The lowest 2 are held at the bulk's places. Its pattern was then repeated in a wider cell. Learned potentials proposed the layer's packing. For this record DFT relaxed all but the 54 held atoms of the slab's 172 (Cu₁₀₈C₈H₂₄S₈O₂₄), in a periodic cell of 13.08 by 13.08 Å at 120° (1.48 nm²) that is 27.5 Å high. Those atoms and that height are the full layer's.", "dft": "Plane-wave PAW DFT, with a cutoff of 540 eV (around which the plane waves fade out), a 2×2 mesh of k-points shifted from Γ by 0.5 and 0.5 of a step, Gaussian smearing of 0.2 eV and a dipole correction. Each gas is one molecule in a box, at the same cutoff. Structures were converged on r²SCAN+rVV10's own forces, to 0.05 eV/Å, or at worst 0.1, unless a doubt says otherwise, by our optimiser, in which a learned potential only chooses the next point. Each energy is then a single point with a search for lower electronic states, magnetic ones included. The values in optB88-vdW and rev-vdW-DF2 are such single points on r²SCAN+rVV10's structures, and not those methods' own minima or saddles.", "search": "The structures were proposed by the potential PET-MAD (PET-MAD-S 1.6, learned from r²SCAN without spin), with D3(BJ) added. For binding, the whole precursor was dropped on the layer from up to 32 starts, and the lowest were briefly annealed with the layer. A reaction's own start counts as bound too, unless the potential's way in to it has a hump that would hinder it. A lower start behind such a hump is noted, or listed as a reaction if it binds by over 1.8 eV. Each search's energies count from the lowest, in DFT, of a few forms of the layer alone, among them any lower one that it had itself made. These reactions were searched, unless a note says otherwise: the sort that is fastest on the clean face and up to two others, at the roomiest places that the layer leaves, and the likeliest of a few sorts of attack on the inhibitor. For each, the precursor was lowered into the layer from up to 32 starts, held with its bonds half made, and annealed. The lowest structures were climbed to saddles, or scanned along those bonds. Where the top was low, the precursor was also drawn back out by stages, to look for a higher point on its way in. DFT then converged the best path's top and its products, but didn't follow the path between them. A saddle has a negative curvature in DFT along the reacting bonds, and may have soft unstable motions besides. Where none was reached, the top is a structure that springs held, without the springs' energy, which can lie above or below the true saddle. Where the way in has a top too, the values are for the one whose free energy at 500 K is estimated to be higher, and each rate takes whichever is higher by its own method and temperature. A second learned potential also annealed some of the best structures, and its structure is used where DFT found that clearly lower. A lower pose or path, or another reaction altogether, may exist.", "warnings": "The optimiser's points go through the program's interface for dynamics, which can warn of a trajectory's energy whenever the search jumps to an unrelated structure. A real change of electronic state at a given structure shows against its single point, and is then listed as a doubt.", "states": "All of these are r²SCAN+rVV10's, unless a key names another method. An atom's number is its place in the cell, and a bonded neighbour is any atom within about 1.3 times the sum of the covalent radii, which at a saddle can be a mere contact. Energies count from the surface before the step, with any arriving gas far away. Atoms' moments are Hirshfeld's. The dipole is the whole cell's, and is positive where its positive end is on top. The room above a site is the mean distance to the inhibitors' nearest heavy atom from points 1.5, 3 and 4.5 Å above it, each counted up to 6 Å. Positions are those of the precursor and the atoms that hold it, with the vacuum along +z.", "rates": "Rates are by transition-state theory, from each named method's energies on r²SCAN+rVV10's structures, with a value for each temperature. The spread is the range of the methods' logarithms. rev-vdW-DF2 and optB88-vdW are close kin, so their agreement shows little. Gases are ideal, with their translation, rigid rotation, symmetry number and spin. Vibrations from the clean face are r²SCAN+rVV10's harmonic ones for the same sort of state without the inhibitor, so they leave out any entropy that crowding takes. Estimated vibrations come from a rule of ours, which turns a gas's rigid motions into soft vibrations and is fitted to calculated ones, so their prefactors are only typical ones. On 919 calculated states, most of them outside that fit, it misses the free energy's thermal part by 12% on average (about 13-fold in a rate at 280 °C), and by far more with bulky ligands, so it's shifted to match a like calculated state where there is one. Every site is taken to cover 0.2 nm², to match the calculated one, to ignore its neighbours and to trap each molecule that strikes it while it's empty. Desorption follows from that by detailed balance. “At once” marks a constant over kT/h, about 10¹³ s⁻¹, where this theory fails and no spread is given. A reaction's rate is how fast an unreacted site is converted for good, if that were its only reaction. A product can fall back until its by-product leaves, or until a further step uses it up, which is assumed to take a second. Only the time that a site spends unreacted is counted, so a rate can exceed that step's. The rate includes the wait for a molecule, so it can't exceed the collisions, and methods that all reach that limit may still differ on the barrier. Tunnelling, other conformers and a weakly bound molecule's free gliding are left out, so the spread isn't the whole error. These are single steps on an ideal face, and not rates of growth."}, "known_errors": ["This method's transition states missed our check against measurements: r²SCAN+rVV10 put 18 of 19, mostly of small molecules on silicon and metals, lower against the gas than experiments do, and was off by 0.38 eV on average (76% of their mean size, or 3.7 decades in a rate at 250 °C), and rev-vdW-DF2 by 0.30 eV (59%). A second check judged r²SCAN+rVV10's mean errors by pass marks that we fixed beforehand. Its measurements are mostly of small molecules, and its desorptions mostly of weakly bound ones, near 200 K. The 55 free-energy barriers to desorption from metals were 22% off, mostly too high, which passes, but is no better than guessing one value for all (rev-vdW-DF2 was 30% off, mostly too low, and misses). Without Au and Ag r²SCAN+rVV10's error is 32%, which would miss. The 31 on bare oxides and graphite were 18% off, which passes (rev-vdW-DF2 was 29% off, and misses). The 20 prefactors of desorption were 1.5 decades off, mostly too high, which only just passes, but is no better than guessing one value for all. The 16 free-energy barriers to a first reaction on metals were 26% off, mostly too low, which misses (rev-vdW-DF2 was 26% off, mostly too low, and misses). The 14 free-energy barriers to a layer's decomposition on metals were 51% off, mostly too high, which misses, and is no better than guessing one value for all (rev-vdW-DF2 was 50% off, and misses). The worst was four times too high, in a perfect layer that left its fragments no free site, and 3 more layers gave no value. The 10 chances that a precursor reacts at a collision were 4.2 decades off, too high in 8, which misses, and is no better than guessing one value for all (rev-vdW-DF2 was 4.0 decades off, too high in 8, and misses). About half of those references are our estimates from the dose that saturates a face, whereas the calculation is for its best site. The 12 chances that H₂ or CH₄ reacts at a collision with a metal were 1.6 decades off, too high in 12, which passes (rev-vdW-DF2 was 1.0 decades off, too high in 10, and passes). The 43 full layers' densities were 27% off, which misses. On metals the outcome was right for 42 of 43 molecules that react on heating, and 18 of 27 that leave whole, which misses. Another 5 of its slowest cases hadn't ended. No rate was checked for a precursor of Mo, Ru or Hf, on a native oxide, or for any precursor on a layer.", "The layer is one packing in a small periodic cell, on an ideal slab, and a missing molecule repeats in every cell. A real layer has a range of gaps, and boundaries and dirt, and can spread aside to make room. A co-reactant can also change it, as by hydrolysing a silane's remaining ligands. So these numbers don't say whether a real film grows. No barrier in a layer has been checked against a measurement.", "Forty cases on layers were searched again, from another seed and with twice the effort. In r²SCAN+rVV10, 76 bound states moved by 0.06 eV on average (5% of the binding), and three were lower by 0.2 to 0.9 eV. 126 reactions' tops moved by 0.15 eV (13% of their mean distance from the gas's level): 12 were lower by 0.2 to 1.3 eV, and 14 higher by 0.2 to 1.0. So the fastest rate at 250 °C moved over a hundredfold on 17 of 75 faces. Both searches share their potentials and their rules for sites, and can miss the same path.", "Outside the rates, energies are electronic ones, extrapolated to no smearing, with no zero-point, thermal or entropy terms and no spin–orbit coupling. They hold for this slab and coverage, and the slab's size wasn't varied for this case.", "These are calculated steps on ideal slabs, and no forecast of whether or where a film grows, even where the methods agree. A rule that we built on such steps called 22 of 50 published cases of selective deposition rightly (44%), where always saying “no selectivity” gets 25."], "on_the_full_layer": {"the_layer_alone": {"room_above_the_roomiest_site_Å": 2.2, "work_function_eV": 4.08, "dipole_e_Å": 0.7}, "binding": {"doubts": ["Some of these results are doubtful; see the notes after them."], "value": {"quantity": "adsorption energy of the whole precursor, which is negative where it binds", "eV": {"r²SCAN+rVV10": -0.77, "optB88-vdW": -0.72, "rev-vdW-DF2": -0.6}, "agreement": "The slab's 3 methods with dispersion agree on the sign, and span 0.17 eV, or 22% of r²SCAN+rVV10's value."}, "held_by": "the charge that it has traded with the surface, with no bond or hydrogen bond, going by distances", "shortest_distances_Å": {"its O to an inhibitor's H": 2.33}, "height_of_its_Ru_above_the_undisturbed_layer's_highest_heavy_atom_Å": 2.6, "bader_charge_of_the_bound_molecule_e": -0.43, "notes_on_the_results": {"doubts": ["The bound precursor is partly or wholly an ion, with no bond to the face or the layer. Such ions repel, so this binding holds only for about one to a cell, and doesn't show that they would fill the sites. No hybrid checked that transfer of charge, which semilocal functionals tend to overstate.", "The search met a form of the layer that lies 0.16 eV below the one that it was given, and its energies count from that.", "The search moved inhibitors by up to 1.9 Å across the face, and the energies include that. No barrier to those moves was calculated, so the layer may block more than this shows."]}}, "reactions": [{"sort": "scission of its Ru–O bond", "equation": "RuO₄ → RuO₃* + O*", "outcome": "Its products didn't keep their bonds as DFT relaxed them."}, {"sort": "an attack at a C–H bond of the inhibitor's, whose carbon is bonded to S", "equation": "[CH₂O₃S]H* + RuO₄ → [CH₂O₃S]ORuO₂(OH)*", "outcome": "DFT converged a saddle. On the way in between the inhibitors, the potential found no hump that lay above both its own top of the reaction and a level 1.1 eV under the gas.", "doubts": ["Some of these results are doubtful; see the notes after them."], "values": [{"quantity": "energy of the saddle, from the layer and the gas apart", "eV": {"r²SCAN+rVV10": 0.74, "optB88-vdW": 0.8, "rev-vdW-DF2": 0.89}, "agreement": "The slab's 3 methods with dispersion agree on the sign, and span 0.15 eV, or 20% of r²SCAN+rVV10's value."}, {"quantity": "barrier, from the bound precursor to the saddle", "eV": {"r²SCAN+rVV10": 1.5, "optB88-vdW": 1.52, "rev-vdW-DF2": 1.49}, "agreement": "The slab's 3 methods with dispersion span 0.03 eV, or 2% of r²SCAN+rVV10's value."}, {"quantity": "reaction energy with all the products on the surface, from the layer and the gas apart", "eV": {"r²SCAN+rVV10": -1.19, "optB88-vdW": -0.98, "rev-vdW-DF2": -0.86}, "agreement": "The slab's 3 methods with dispersion agree on the sign, and span 0.33 eV, or 28% of r²SCAN+rVV10's value."}], "states": [{"state": "the reaction's top", "energy_eV": 0.74, "lengths_Å": {"H124–O174": 1.06, "C117–O175": 2.2, "C117–H124": 1.59}, "height_of_its_Ru_above_the_undisturbed_layer's_highest_heavy_atom_Å": 2.0, "bonded_neighbours_Å": {"C117": "H123 1.08, H122 1.09, S118 1.73", "H124": "O174 1.06", "O174": "H124 1.06, Ru173 1.82", "O175": "Ru173 1.74"}, "bader_charges_e": {"C117": -0.28, "H124": 0.5, "O174": -0.9, "O175": -0.66}, "moments_muB": {"cell": 0.44, "C117": -0.04, "H124": 0.0, "O174": 0.01, "O175": 0.03}, "work_function_eV": 5.16, "dipole_e_Å": -0.19}, {"state": "the products on the surface", "energy_eV": -1.19, "lengths_Å": {"H124–O174": 0.98, "C117–O175": 1.39, "C117–H124": 2.54}, "height_of_its_Ru_above_the_undisturbed_layer's_highest_heavy_atom_Å": 2.0, "bonded_neighbours_Å": {"C117": "H122 1.09, H123 1.10, O175 1.39, S118 1.80", "H124": "O174 0.98", "O174": "H124 0.98, Ru173 1.88", "O175": "C117 1.39, Ru173 1.91"}, "bader_charges_e": {"C117": 0.47, "H124": 0.6, "O174": -1.0, "O175": -0.99}, "work_function_eV": 5.05, "dipole_e_Å": -0.1}], "positions_Å": {"the reaction's top": "C117 8.74 9.96 15.39; S118 8.06 8.49 14.80; H122 8.00 10.76 15.39; H123 9.66 10.22 14.88; H124 8.45 10.05 16.95; Ru173 9.79 8.86 18.34; O174 8.39 9.96 18.00; O175 10.18 8.88 16.65; O176 10.99 9.66 19.24; O177 9.35 7.32 18.88"}, "notes_on_the_results": {"doubts": ["Its saddle wasn't followed down to the reactants and the products.", "The search met a form of the layer that lies 0.16 eV below the one that it was given, and its energies count from that."]}}], "rates": {"celsius": [150, 250, 350], "gas_pressure_Pa": 10, "log10_collisions_with_a_site_per_second": [4.3, 4.3, 4.2], "the_whole_molecule": {"vibrations": "estimated", "entropy_of_adsorption_J_per_mol_K_at_250_C_and_1_bar": -141, "desorption": {"log10_prefactor_per_second_at_250_C": 15.4, "arrhenius_activation_energy_eV_at_250_C": {"r²SCAN+rVV10": 0.65, "rev-vdW-DF2": 0.48, "optB88-vdW": 0.6}, "log10_rate_constant_per_second": {"r²SCAN+rVV10": [7.6, 9.1, 10.1], "rev-vdW-DF2": [9.6, 10.7, 11.5], "optB88-vdW": [8.2, 9.6, 10.5], "spread": [2.0, 1.6, 1.4]}}, "log10_share_of_sites_taken_if_it_did_not_react": {"r²SCAN+rVV10": [-3.3, -4.9, -5.9], "rev-vdW-DF2": [-5.3, -6.5, -7.3], "optB88-vdW": [-3.9, -5.3, -6.3], "spread": [2.0, 1.6, 1.4]}}, "reactions": [{"equation": "[CH₂O₃S]H* + RuO₄ → [CH₂O₃S]ORuO₂(OH)*, where the inhibitor's group is in square brackets", "vibrations": "estimated", "over_its_transition_state_from_the_bound_molecule": {"log10_prefactor_per_second_at_250_C": 11.6, "arrhenius_activation_energy_eV_at_250_C": {"r²SCAN+rVV10": 1.45, "rev-vdW-DF2": 1.43, "optB88-vdW": 1.47}, "log10_rate_constant_per_second": {"r²SCAN+rVV10": [-5.7, -2.4, -0.1], "rev-vdW-DF2": [-5.5, -2.3, 0.0], "optB88-vdW": [-5.9, -2.6, -0.3], "spread": [0.4, 0.3, 0.3]}}, "log10_reverse_rate_constant_per_second": {"r²SCAN+rVV10": [-10.3, -5.8, -2.8], "rev-vdW-DF2": [-8.2, -4.1, -1.3], "optB88-vdW": [-8.5, -4.4, -1.6], "spread": [2.1, 1.7, 1.5]}, "log10_chance_that_a_colliding_molecule_reacts_before_it_leaves": {"r²SCAN+rVV10": [-13.3, -11.5, -10.3], "rev-vdW-DF2": [-15.1, -13.0, -11.5], "optB88-vdW": [-14.1, -12.1, -10.8], "spread": [1.8, 1.5, 1.2]}, "log10_rate_per_site_per_second": {"r²SCAN+rVV10": [-9.0, -7.3, -6.0], "rev-vdW-DF2": [-10.8, -8.7, -7.3], "optB88-vdW": [-9.8, -7.9, -6.6], "spread": [1.8, 1.4, 1.3]}}]}}, "on_the_layer_with_one_molecule_missing": {"the_layer_alone": {"room_above_the_roomiest_site_Å": 2.7, "work_function_eV": 4.27, "dipole_e_Å": 0.55}, "binding": {"doubts": ["Some of these results are doubtful; see the notes after them."], "value": {"quantity": "adsorption energy of the whole precursor, which is negative where it binds", "eV": {"r²SCAN+rVV10": -2.03, "optB88-vdW": -1.44, "rev-vdW-DF2": -1.23}, "agreement": "The slab's 3 methods with dispersion agree on the sign, and span 0.80 eV, or 39% of r²SCAN+rVV10's value."}, "held_by": "bonding of its O to the face's Cu", "shortest_distances_Å": {"its O to the face's Cu": 2.0}, "height_of_its_Ru_above_the_undisturbed_layer's_highest_heavy_atom_Å": -1.0, "bader_charge_of_the_bound_molecule_e": -1.01, "notes_on_the_results": {"doubts": ["The search met a form of the layer that lies 0.38 eV below the one that it was given, and its energies count from that.", "The search moved inhibitors by up to 3.2 Å across the face, and the energies include that. No barrier to those moves was calculated, so the layer may block more than this shows."]}}, "reactions": [{"sort": "scission of its Ru–O bond", "equation": "RuO₄ → RuO₃* + O*"}], "not_searched": ["No further reaction was searched, since in the learned potential the precursor reacts freely with the face itself."], "rates": {"celsius": [150, 250, 350], "gas_pressure_Pa": 10, "log10_collisions_with_a_site_per_second": [4.3, 4.3, 4.2], "the_whole_molecule": {"vibrations": "estimated", "entropy_of_adsorption_J_per_mol_K_at_250_C_and_1_bar": -172, "desorption": {"log10_prefactor_per_second_at_250_C": 17.0, "arrhenius_activation_energy_eV_at_250_C": {"r²SCAN+rVV10": 2.02, "rev-vdW-DF2": 1.22, "optB88-vdW": 1.43}, "log10_rate_constant_per_second": {"r²SCAN+rVV10": [-7.1, -2.5, 0.7], "rev-vdW-DF2": [2.5, 5.3, 7.2], "optB88-vdW": [-0.1, 3.2, 5.4], "spread": [9.6, 7.8, 6.5]}}, "log10_share_of_sites_taken_if_it_did_not_react": {"r²SCAN+rVV10": [0.0, 0.0, 0.0], "rev-vdW-DF2": [0.0, -1.1, -3.0], "optB88-vdW": [0.0, 0.0, -1.2], "spread": [0.0, 1.1, 3.0]}}, "reactions": [{"equation": "RuO₄ → RuO₃* + O*"}]}}, "run_times": ["annealing of the layer with the learned potential PET-MAD and D3(BJ), 2 runs (164 to 172 atoms): 734 to 1,054 s each on 16 vCPUs (AMD EPYC).", "search for the precursor's poses on the layer with the learned potential PET-MAD and D3(BJ), 2 runs (169 to 177 atoms): 729 to 763 s each on 16 vCPUs (AMD EPYC, Intel Xeon).", "search for the precursor's reaction in the layer with the learned potential PET-MAD and D3(BJ), 3 runs (169 to 177 atoms): 2,087 to 5,602 s each on 16 vCPUs (AMD EPYC, Intel Xeon).", "r²SCAN+rVV10 relaxation of a molecule in the DFT code, with the learned potential PET-MAD choosing the steps (5 atoms): 27 s on 8 vCPUs (AMD EPYC).", "r²SCAN+rVV10 single point of a molecule in the DFT code, with a search for lower electronic states (5 atoms): 35 s on 8 vCPUs (AMD EPYC).", "r²SCAN+rVV10 relaxation, with the learned potential PET-MAD choosing the steps, 14 runs (164 to 177 atoms): 80 to 1,804 s each on 16 vCPUs (AMD EPYC, Intel Xeon).", "anneals by molecular dynamics, and relaxations with a learned potential, and not DFT, 6 runs (169 to 177 atoms): 76 to 262 s each on one shared H100.", "r²SCAN+rVV10 single point, with a search for lower electronic states, 8 runs (164 to 177 atoms): 889 to 15,366 s each on 16 vCPUs (AMD EPYC, Intel Xeon).", "r²SCAN+rVV10 search for a saddle in the DFT code, with the learned potential PET-MAD choosing the steps, 3 runs (169 to 177 atoms): 423 to 4,751 s each on 16 vCPUs (AMD EPYC).", "rev-vdW-DF2 single point, with a search for lower electronic states, 3 runs (164 to 177 atoms): 793 to 6,215 s each on 16 vCPUs (AMD EPYC, Intel Xeon).", "optB88-vdW single point, with a search for lower electronic states, 3 runs (164 to 177 atoms): 718 to 5,311 s each on 16 vCPUs (AMD EPYC).", "rev-vdW-DF2 single point of a molecule in the DFT code, with a search for lower electronic states (5 atoms): 14 s on 8 vCPUs (AMD EPYC).", "optB88-vdW single point of a molecule in the DFT code, with a search for lower electronic states (5 atoms): 13 s on 8 vCPUs (AMD EPYC).", "rev-vdW-DF2 single point, with a search for lower electronic states, 5 runs (169 to 177 atoms): 490 to 2,680 s each on 32 vCPUs (AMD EPYC, Intel Xeon).", "optB88-vdW single point, with a search for lower electronic states, 5 runs (169 to 177 atoms): 602 to 2,388 s each on 32 vCPUs (AMD EPYC, Intel Xeon).", "r²SCAN+rVV10 relaxation, with the learned potential PET-MAD choosing the steps (169 atoms): 1,754 s on 32 vCPUs (Intel Xeon).", "r²SCAN+rVV10 single point, with a search for lower electronic states, 2 runs (169 atoms): 717 to 1,037 s each on 32 vCPUs (AMD EPYC).", "r²SCAN+rVV10 search for a saddle in the DFT code, with the learned potential PET-MAD choosing the steps (169 atoms): 2,408 s on 32 vCPUs (AMD EPYC)."]}